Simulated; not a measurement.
{"formula": "CsInAl2Cl8", "space_group": "R-3", "property": "relaxed structure and formation energy", "method": {"name": "r²SCAN+rVV10", "program": "dft"}, "notes": ["A learned potential took the relaxation's first steps, and DFT finished it. No distortion of lower symmetry was looked for, except any that an order of spins or orbitals brings, so the crystal may be unstable against one.", "The hull is built from a list of measured and predicted phases of these elements, in the same method. Most of those were relaxed by a learned potential and then loosely by DFT, which in a few left the potential's cell as it was.", "A label such as Cl1 counts that element's sites, in the structure's order.", "The formation energy is relative to bcc Cs, fcc In, fcc Al and Cl₂ molecules.", "Our list of phases has no other structure of this formula, so none was compared.", "The gap of a halide in r²SCAN+rVV10 is typically 25 to 35% too narrow, by our tests."], "values": {"formation_energy_eV_per_atom": -1.867, "energy_above_hull_meV_per_atom": 10, "cohesive_energy_eV_per_atom": 3.65, "band_gap_eV": 4.46, "gap_is_direct": false, "least_direct_gap_eV": 4.47, "density_g_per_cm3": 2.7, "volume_Å3_per_atom": 30.02, "magnetic_order": "none", "dimensions_of_bonding": 3, "is_polar": false, "nearest_neighbours_Å": {"Al–Cl": 2.14, "In–Cl": 3.2, "Cs–Cl": 3.55}, "neighbours": {"Cs": "12 Cl (6 at 3.55 and 6 at 3.87 Å) [CsCl₁₂ cuboctahedron]", "In": "6 Cl at 3.20 Å [InCl₆ octahedron]", "Al": "4 Cl (1 at 2.14 and 3 at 2.15 Å) [AlCl₄ tetrahedron]", "Cl1": "1 Al at 2.14 Å and 3 Cs at 3.87 Å", "Cl2": "1 Al at 2.15 Å, 1 In at 3.20 Å and 1 Cs at 3.55 Å"}, "lowest_mixture_of_other_formulas": [{"formula": "CsAlCl4", "space_group": "Pnma", "share_of_atoms": 0.5, "formation_energy_eV_per_atom": -2.144, "structure_is_from": "the Materials Project"}, {"formula": "InAlCl4", "space_group": "P2_1/c", "share_of_atoms": 0.5, "formation_energy_eV_per_atom": -1.61, "structure_is_by_analogy": true}], "energy_above_that_mixture_meV_per_atom": 10}, "structure": {"cell": {"a": 6.695, "c": 27.836}, "sites": [["Cs", "3a", 0, 0, 0], ["In", "3b", 0, 0, 0.5], ["Al", "6c", 0, 0, 0.2559], ["Cl", "6c", 0, 0, 0.333], ["Cl", "18f", 0.0047, 0.4011, 0.4367]], "relaxed_in": "r²SCAN+rVV10", "before_relaxation": {"source": "a calculated one from the Alexandria database", "space_group": "R-3", "cell": {"a": 6.895, "c": 30.065}, "sites": [["Cs", "3a", 0, 0, 0], ["In", "3b", 0, 0, 0.5], ["Al", "6c", 0, 0, 0.2543], ["Cl", "6c", 0, 0, 0.326], ["Cl", "18f", 0.0161, 0.3964, 0.4358]]}}, "notes_on_the_results": {"notes": ["Through its 6 Cl, In shares corners with 6 Al. Through its 4 Cl, Al shares corners with 3 In. That count leaves out Cs.", "No moments survive from a start with parallel spins.", "The band gap is indirect, from a point near k = (0.05, 0.14, 1.33) to the zone-boundary point k = (0, 0, 1.5). At their nearest, the two edges' k-points lie 0.19 Å⁻¹ apart. The least direct gap lies at the zone-boundary point k = (0, 0, 1.5). Here k is in the reciprocal axes of the conventional cell."], "on_the_method": {"known_error": "On compounds with a large volume per atom in our tests, it missed measured formation enthalpies by 0.06 eV per atom and volumes by 1.7% on average. Its competing phases and elements may have used any of our builds. Put on one zero, their energies agreed within 0.13 meV per atom in nine of ten, but about one magnetic run in fifty ended in another state."}}, "run_times": {"relaxation_and_ground_state": ["The learned potential PET-MAD, first guess at the structure, which DFT may not use (12 atoms): 13 s on 4 vCPUs (Intel Xeon).", "r²SCAN+rVV10 single point (12 atoms, 32 k-points, spin-polarised): 17 s on 4 vCPUs (Intel Xeon).", "r²SCAN+rVV10 relaxation, 2 runs (12 atoms): 5 s (108 k-points, 2 steps) and 13 s (32 k-points, 7 steps) on 16 vCPUs (Intel Xeon).", "r²SCAN+rVV10 single point with band energies (12 atoms, 32 k-points, bands at 52 k-points): 4 s on 16 vCPUs (AMD EPYC).", "r²SCAN+rVV10 single point with band energies (12 atoms, 32 k-points, bands at 18 k-points): 13 s on 4 vCPUs (Intel Xeon).", "Together these used 8.7 vCPU-minutes."]}}